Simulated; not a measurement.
{"formula": "Ba3MgTa2O9", "space_group": "P-3m1", "property": "relaxed structure and ground state", "method": {"name": "LAK", "program": "VASP 6.6.1", "in_general": "The crystal is relaxed with density functional theory in VASP, a plane-wave PAW code, using LAK, a meta-GGA functional, with spin. DFT starts from a learned potential's guess (PET-MAD or PET-OMat) where that lies near the starting structure, and from the starting structure too where the guess goes far. A few collinear magnetic orders are tried wherever a moment survives, and the relaxation keeps the starting symmetry unless such an order lowers it. All this is at 0 K, for perfectly ordered crystals, without zero-point energy, spin–orbit coupling, a Hubbard U or long-range dispersion forces. VASP gives the energies, forces and stresses, and our own optimiser moves the atoms and the cell, with the stress corrected for the finite cutoff."}, "structure": {"cell": {"a": 5.822, "c": 7.154}, "sites": [["Ba", "1a", 0, 0, 0], ["Ba", "2d", "1/3", "2/3", 0.3361], ["Mg", "1b", 0, 0, 0.5], ["Ta", "2d", "1/3", "2/3", 0.8226], ["O", "3e", 0.5, 0, 0], ["O", "6i", 0.1722, 0.8278, 0.6752]], "relaxed_in": "LAK", "starting_structure": "a measured one from the Crystallography Open Database", "before_relaxation": {"space_group": "P-3m1", "cell": {"a": 5.774, "c": 7.094}, "sites": [["Ba", "1a", 0, 0, 0], ["Ba", "2d", "1/3", "2/3", 0.335], ["Mg", "1b", 0, 0, 0.5], ["Ta", "2d", "1/3", "2/3", 0.8224], ["O", "3e", 0.5, 0, 0], ["O", "6i", 0.1708, 0.8292, 0.6748]]}}, "values": {"volume_Å3_per_atom": 14.0, "density_g_per_cm3": 7.45, "formation_energy_eV_per_atom": -3.334, "band_gap_eV": 4.05, "least_direct_gap_eV": 4.25, "magnetic_order": "none"}, "measured": ["Measured at an unlisted temperature: a = 5.774 Å and c = 7.094 Å (Lufaso, Chemistry of Materials, 2004; COD 4000400). The relaxed volume is 2.5% larger. In the measured cell, the relaxed fractional coordinates put every atom within 0.02 Å of its measured place."], "notes_on_the_results": {"notes": ["Relaxed Ba₃MgTa₂O₉: space group P-3m1, 15 atoms in the primitive cell, 14.00 Å³ per atom, 7.45 g/cm³", "Neighbours: Ba1 has 12 O (6 at 2.90 and 6 at 2.91 Å) [BaO₁₂ cuboctahedron]. Ba2 has 12 O (6 at 2.91, 3 at 2.92 and 3 at 2.93 Å) [BaO₁₂ cuboctahedron]. Mg has 6 O at 2.14 Å [MgO₆ octahedron]. Ta has 6 O (3 at 1.94 and 3 at 2.11 Å) [TaO₆ octahedron]. O1 has 2 Ta at 2.11 Å (180° apart) and 4 Ba (2 at 2.91 and 2 at 2.93 Å). O2 has 1 Ta at 1.94 Å, 1 Mg at 2.14 Å and 4 Ba (1 at 2.90, 2 at 2.91 and 1 at 2.92 Å). The shortest Ba–Ta distance is 3.48 Å and Ba–Mg 3.56 Å.", "Formation energy: −3.334 eV per atom, from bcc Ba (space group Im-3m), hcp Mg (space group P6_3/mmc), bcc Ta (space group Im-3m) and O₂ molecules.", "Magnetism: no moments survive from a start with parallel spins.", "Band gap (LAK): 4.05 eV, indirect, from A to Γ. The least direct gap is 4.25 eV, at a point near k = (0, 0, 0.1). Here k is in the reciprocal axes of the conventional cell."]}, "run_times": {"this_calculation": ["VASP, LAK single point, 2 runs (15 atoms): 4.8 min (36 k-points, spin-polarised, light settings) and 6.5 min (5×5×5 k-mesh) on 4 vCPUs (AMD EPYC).", "The learned potential PET-OMat, finite-difference Hessian to precondition DFT's relaxation (15 atoms): 13 s on 4 vCPUs (AMD EPYC).", "VASP, LAK relaxation (15 atoms, 36 k-points, 3 steps): 2.0 min on 16 vCPUs (Intel Xeon).", "VASP, LAK single point with band energies (15 atoms, 4×4×4 k-mesh, bands at 52 k-points): 5.3 min on 16 vCPUs (Intel Xeon).", "Together these used 2.7 vCPU-hours."]}}